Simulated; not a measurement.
{"formula": "Rb2MgNp2S6", "space_group": "C2/m", "property": "a calculation that gave no result", "of": {"calculation": "an absorption spectrum", "settings": {"gap": "HSE06", "wavelength": 589, "thickness": 500}}, "method": {"name": "an absorption spectrum, for the crystal as relaxed in r²SCAN+rVV10", "program": "dft"}, "notes": ["The remaining notes are on the crystal's structure and ground state.", "A partly filled 5f shell has several states in r²SCAN, and a calculation can end in one that is up to 0.1 eV per atom above the lowest, with another gap and another ranking of the magnetic orders.", "The ground state's moments on neptunium are the spins alone, without the orbital moments that spin–orbit coupling brings. The real moments on neptunium, and their order, may be quite different, or they may vanish.", "With moments on an open 5f shell, the gap in r²SCAN+rVV10 was typically one to two thirds of HSE06's in our tests, both without spin–orbit coupling, which may narrow them.", "r²SCAN+rVV10 can choose the wrong magnetic order, or give one to a crystal that really has none."], "structure": {"cell": {"a": 6.841, "b": 11.846, "c": 8.06, "beta": 106.07}, "sites": [["Rb", "4g", 0, 0.1641, 0], ["Mg", "2c", 0, 0, 0.5], ["Np", "4h", 0, 0.3338, 0.5], ["S", "4i", 0.2669, 0, 0.316], ["S", "8j", 0.2269, 0.1668, 0.6865]], "relaxed_in": "r²SCAN+rVV10", "starting_structure": "a calculated one from the Alexandria database"}, "ground_state": {"method": "r²SCAN+rVV10", "program": "dft", "energy_above_hull_meV_per_atom": 16, "magnetic_order": "antiferromagnetic"}, "notes_on_the_results": {"notes": ["The electrons settled in another state when the spectrum was calculated."]}, "run_times": {"this_calculation": ["r²SCAN+rVV10 single point with independent-particle optics (22 atoms, 72 k-points, 1 k-point for the optics, 83 empty bands, spin-polarised): 9.3 min on 16 vCPUs (AMD EPYC)."]}}